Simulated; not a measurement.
{"formula": "V2Pd2Pt", "space_group": "Cmmm", "property": "plasma frequency and Fermi velocity", "method": {"name": "r²SCAN", "program": "The DFT code and BoltzTraP2 26.3.1", "known_error": "In our tests on 28 metals, its plasma frequencies missed the measured ones by 13% in the median and were mostly too high, most of all in the magnets Fe and FeSn, at 1.7 and 2.6 times the measured."}, "notes": ["BoltzTraP2 interpolated the bands from 3014 irreducible k-points. The sums over the Fermi surface are at 300 K, without spin–orbit coupling. The plasma frequency is Drude's, unscreened. All electrons are taken to have one mean free path λ, which isn't calculated. Correlations that make electrons heavier are left out.", "These are the figures of the magnetic order that is given, and can change much with that order.", "The remaining notes are on the crystal's structure and ground state.", "r²SCAN can give a metal moments that are too large, or that the real one lacks, and can choose the wrong order."], "values": {"plasma_frequency_eV": 3.78, "rms_fermi_velocity_1e5_m_per_s": 3.27, "resistivity_times_mean_free_path_1e-16_ohm_m2": 12.4, "lowest_plasma_frequency_eV": 2.62, "highest_plasma_frequency_eV": 4.32, "resistivity_times_mean_free_path_along_best_axis_1e-16_ohm_m2": 10.0, "resistivity_times_mean_free_path_along_worst_axis_1e-16_ohm_m2": 20.1}, "structure": {"cell": {"a": 2.717, "b": 19.897, "c": 2.719}, "sites": [["V", "4i", 0, 0.097, 0], ["Pd", "4j", 0, 0.3106, 0.5], ["Pt", "2c", 0.5, 0, 0.5]], "relaxed_in": "r²SCAN", "starting_structure": "a calculated one from the Alexandria database"}, "ground_state": {"method": "r²SCAN", "program": "dft", "energy_above_hull_meV_per_atom": 90, "magnetic_order": "antiferromagnetic"}, "notes_on_the_results": {"notes": ["The plasma frequency is 4.32 eV along c, 4.17 along a and 2.62 along b, with a root mean square of 3.78. On their own k-mesh, these sums have 0.75 states per eV and atom at the Fermi level.", "The resistivity times λ is 10.0 × 10⁻¹⁶ Ω m² along c, 10.8 along a and 20.1 along b, with a harmonic mean of 12.4."]}, "run_times": {"this_property": ["r²SCAN single point with band energies, 14 runs (10 atoms, 800 k-points, spin-polarised): from 37 s (bands at 503 k-points) to 69 s (bands at 397 k-points) on 16 vCPUs (AMD EPYC), summing to 12 min.", "BoltzTraP2, band interpolation and Boltzmann transport, 4 runs (10 atoms, 18 bands): from 6 s (152 irreducible k-points) to 56 s (3,014 irreducible k-points) on 4 vCPUs (AMD EPYC), summing to 79 s.", "Together these used 3.3 vCPU-hours."]}}